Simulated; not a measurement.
{"formula": "FeZn7", "space_group": "Fm-3m", "property": "relaxed structure and formation energy", "method": {"name": "r²SCAN", "program": "dft", "known_error": "On magnetic metals in our tests, it missed measured formation enthalpies by 0.08 eV per atom and volumes by 2% on average. Its competing phases and elements may have used one too. Put on one zero, their energies agreed within 0.13 meV per atom in nine of ten, but about one magnetic run in fifty ended in another state."}, "notes": ["A learned potential took the relaxation's first steps, and DFT finished it. No distortion of lower symmetry was looked for, except any that an order of spins or orbitals brings, so the crystal may be unstable against one.", "The hull is built from a list of measured and predicted phases of these elements, in the same method. Most of those were relaxed by a learned potential and then loosely by DFT, which in a few left the potential's cell as it was.", "In our tests the cohesive energies of 22 transition metals missed by 0.4 eV per atom on average, and a compound carries its elements' errors in proportion.", "The states at the Fermi level are averaged over about 0.1 eV.", "A label such as Zn1 counts that element's sites, in the structure's order.", "The formation energy is relative to ferromagnetic bcc Fe and hcp Zn.", "Our list of phases has no other structure of this formula, so none was compared.", "r²SCAN puts the magnetic metals Cr, Fe and Co too low in energy beside many of their compounds, so one that has been made can seem unstable, most of all where that element is among its competing phases. In our tests, the formation energies of CoSb, Co₂P, Zr₂Co, HfCo₂, FeGe, FeSi and Cr₃Si lay about 0.1 to 0.2 eV per atom above measured ones, but those of Pt's alloys with Cr or Fe (CrPt₃, FePt, FePt₃ and Fe₃Pt) lay about as far below.", "r²SCAN can give a metal moments that are too large, or that the real one lacks, and can choose the wrong order."], "structure": {"cell": {"a": 7.57}, "sites": [["Fe", "4a", 0, 0, 0], ["Zn", "4b", 0.5, 0.5, 0.5], ["Zn", "24d", 0, 0.25, 0.25]], "relaxed_in": "r²SCAN", "before_relaxation": {"source": "a calculated one from the Alexandria database", "space_group": "Fm-3m", "cell": {"a": 7.661}, "sites": [["Fe", "4a", 0, 0, 0], ["Zn", "4b", 0.5, 0.5, 0.5], ["Zn", "24d", 0, 0.25, 0.25]]}}, "values": {"formation_energy_eV_per_atom": 0.012, "energy_above_hull_meV_per_atom": 27, "cohesive_energy_eV_per_atom": 1.86, "band_gap_eV": 0.0, "states_at_fermi_level_per_eV_per_atom": 0.28, "unenhanced_sommerfeld_coefficient_mJ_per_K2_per_mol_of_atoms": 0.65, "density_g_per_cm3": 7.86, "volume_Å3_per_atom": 13.56, "magnetic_order": "ferromagnetic", "kind_of_order_is_decided_in_this_method": true, "net_moment_μB_per_formula_unit": 2.48, "dimensions_of_bonding": 3, "is_polar": false, "nearest_neighbours_Å": {"Fe–Zn": 2.68, "Zn–Zn": 2.68}, "neighbours": {"Fe": "12 Zn at 2.68 Å [cuboctahedron]", "Zn1": "12 Zn at 2.68 Å [cuboctahedron]", "Zn2": "2 Fe at 2.68 Å and 10 Zn at 2.68 Å [cuboctahedron]"}, "lowest_mixture_of_other_formulas": [{"formula": "FeZn13", "space_group": "C2/m", "share_of_atoms": 0.773, "formation_energy_eV_per_atom": -0.009, "structure_is_from": "the Materials Project"}, {"formula": "Fe4Zn9", "space_group": "I-43m", "share_of_atoms": 0.227, "formation_energy_eV_per_atom": -0.031, "structure_is_from": "the Materials Project"}], "energy_above_that_mixture_meV_per_atom": 27}, "measured": ["Measured on FeZn7 (δ1, P63/mmc): density 7.25 g/cm³."], "notes_on_the_results": {"notes": ["The relaxed crystal is itself among the listed phases, one from Alexandria."]}, "run_times": {"relaxation_and_ground_state": ["The learned potential PET-OMat, first guess at the structure, which DFT may not use (8 atoms): 8 s on 4 vCPUs (Intel Xeon).", "r²SCAN single point, 9 runs: from 3 s (8 atoms, 432 k-points, light settings) to 47 s (16 atoms, 500 k-points, spin-polarised) on 4 vCPUs, summing to 2.5 min.", "r²SCAN relaxation (8 atoms, 7×7×7 k-mesh, spin-polarised, 5 steps): 10 s on 4 vCPUs (Intel Xeon 6975P-C).", "r²SCAN single point with band energies (8 atoms, 9×9×9 k-mesh, bands at 72 k-points, spin-polarised): 17 s on 4 vCPUs (Intel Xeon Platinum 8488C).", "Together these used 12 vCPU-minutes."]}}